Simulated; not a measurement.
{"formula": "Pb3(PO4)2", "space_group": "C2/c", "property": "refractive index and optical absorption", "method": {"name": "r²SCAN by independent particles, moved to HSE06's gap, without excitons, local fields, phonons or spin–orbit coupling", "program": "dft", "known_error": "In our tests on 54 crystals with direct gaps over 1.2 eV, it missed the refractive index measured below the gap by 3% on average, while Abbe numbers were about a quarter too high, and absorption near the edge was often only half the measured."}, "notes": ["If p, d or f levels of Pb form a band edge, spin–orbit coupling mixes them, which can brighten a weak or forbidden transition, though not one that parity forbids, and can shrink the spread between polarisations.", "The onsets share the error of HSE06's gap. In our tests on 56 compounds of Tl, Pb or Bi, HSE06 without spin–orbit coupling missed the measured gap by 0.5 eV on average, and was usually too wide.", "Coordinates of k are in the reciprocal axes of the conventional cell.", "The remaining notes are on the crystal's structure and ground state.", "The gap in r²SCAN is typically 20 to 30% too narrow, by our tests.", "With spin–orbit coupling a gap in r²SCAN is usually too narrow, so it needn't be nearer the real one than the gap without."], "caution": "Some of these results are doubtful; see the notes after them.", "structure": {"cell": {"a": 11.008, "b": 8.802, "c": 8.897, "beta": 113.11}, "sites": [["Pb", "4e", 0, 0.0869, 0.25], ["Pb", "8f", 0.1474, 0.4538, 0.9389], ["P", "8f", 0.2133, 0.2017, 0.6994], ["O", "8f", 0.134, 0.3022, 0.2374], ["O", "8f", 0.1589, 0.0817, 0.5612], ["O", "8f", 0.1579, 0.3609, 0.6429], ["O", "8f", 0.1734, 0.157, 0.8429]], "relaxed_in": "r²SCAN", "starting_structure": "a measured one from the Crystallography Open Database"}, "values": {"refractive_index_at_long_wavelengths": 1.94, "electronic_permittivity": 3.75, "refractive_index_at_589_nm": 1.98, "refractive_index_at_589_nm_by_polarisation": {"at 24° from a": 1.96, "along b": 1.98, "at 47° from c": 1.99}, "birefringence_at_long_wavelengths": 0.033, "birefringence_at_589_nm": 0.037, "abbe_number": 33, "onset_of_direct_absorption_at_1_per_μm_eV": 5.08, "onset_above_band_gap_eV": 0.44, "onset_of_direct_absorption_at_10_per_μm_eV": 5.63, "direct_absorption_at_589_nm_per_μm": 0, "efficiency_of_an_ideal_solar_cell_0.5_μm_thick_by_direct_absorption_percent": 0.0}, "measured": ["Measured: refractive index 1.97.", "Measured: refractive index 1.9702 (single crystal, at 589 nm, in the basal plane)."], "ground_state": {"method": "r²SCAN", "program": "dft", "energy_above_hull_meV_per_atom": 0, "magnetic_order": "none"}, "notes_on_the_results": {"notes": ["Every transition is moved up by 0.78 eV, which makes the least direct gap 4.64 eV, as in HSE06. That is also its band gap.", "The transition across r²SCAN's least direct gap, at the zone-boundary point k = (1, 0, 0), is forbidden or nearly so: its Kane energy 2|p|²/m is under 0.01 eV. The first transition at that point whose mean Kane energy is 1 eV or more lies 0.43 eV higher.", "Direct absorption that is under 1 per μm, but can still matter in a thick piece, begins at the least direct gap of 4.64 eV.", "Some polarisation reaches 1 per μm at 5.06 eV, and at 5.37 eV all of them do, a spread of 0.32 eV. The first polarisation lies at 4° from a and the last at 48° from a, 52° apart.", "Up to 12 eV, the mean ε₂, smoothed, has a peak of 6.0 at 8.0 eV.", "Spin–orbit coupling, which is left out, narrows the least direct gap by 0.28 eV, and may move the onsets by as much."]}, "run_times": {"this_property": ["HSE06 single point with band energies (26 atoms, 18 k-points, bands at 4 k-points): 28 s on 16 vCPUs (AMD EPYC).", "r²SCAN single point with independent-particle optics, 2 runs (26 atoms, 48 k-points): 39 s (1 k-point for the optics, 47 empty bands) and 12 min (83 empty bands) on 4 vCPUs (AMD EPYC).", "Together these used 58 vCPU-minutes."]}}